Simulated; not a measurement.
{"formula": "MoTe2", "space_group": "R3m", "property": "vacancy", "of": {"defect": "Te vacancy", "site": ["Te", "3a", 0, 0, 0.2494], "charge": 0}, "method": {"name": "r²SCAN+rVV10 supercell, relaxed in a fixed cell", "program": "dft", "known_error": "In 25 pure metals the vacancy's energy was 0.3 eV from the measured one on average and up to 1.1 eV off, and five vacancies other than O's in compounds with a gap were 0.2 to 1.1 eV too low; no alloy or metallic compound was checked, and of magnetic compounds only two oxides, whose O vacancies were 0.3 and 0.9 eV too high."}, "notes": ["It is in a supercell of 75 atoms that repeats every 12.5 Å.", "In the compound the chemical potential of Te is at most its element's, and wherever it is lower, the vacancy costs less by as much.", "Only the neutral defect was calculated, though in a crystal with a gap a charged one may cost less.", "An element's sites are numbered in the order in which the structure lists them.", "The values leave out spin–orbit coupling.", "The remaining notes are on the crystal's structure and ground state.", "Without spin–orbit coupling, a narrow gap in r²SCAN+rVV10 of a compound of Sb, Te, Hg or Tl can be too wide as well as too narrow."], "values": {"formation_energy_with_its_atom_put_in_its_element_eV": 2.79, "the_same_with_no_atom_moved_eV": 3.1, "element_as": "trigonal Te (space group P3_121)", "change_of_net_moment_muB": 0.0}, "structure": {"cell": {"a": 3.546, "c": 21.336}, "sites": [["Mo", "3a", 0, 0, 0], ["Te", "3a", 0, 0, 0.2494], ["Te", "3a", 0, 0, 0.4174]], "relaxed_in": "r²SCAN+rVV10", "starting_structure": "a calculated one from the Alexandria database"}, "ground_state": {"method": "r²SCAN+rVV10", "program": "dft", "energy_above_hull_meV_per_atom": 0, "magnetic_order": "none"}, "notes_on_the_results": {"notes": ["Of the sites that DFT relaxed, the cheapest is Te1.", "Relaxing moves the nearest atoms: 3 Mo by 0.06 Å inwards on average.", "The crystal's gap in r²SCAN+rVV10 is 0.91 eV, and the vacancy leaves no level deep in it, and no free electrons or holes. Its empty levels lie down to about 0.1 eV under the conduction band, and its filled levels lie in the valence band or near it, so any electrons that it frees lie that low, which doesn't rule out a deep donor.", "A learned potential (PET-OMat) gave DFT its first guesses, and found no other low minimum by pushing the atoms around this vacancy. Also relaxed: Te2, 0.01 eV higher (its largest move is Te's 0.19 Å)."]}, "run_times": {"this_property": ["The learned potential PET-OMat, relaxations of a supercell with a vacancy (74 atoms, 2 defect positions): 41 s on 16 vCPUs (AMD EPYC).", "r²SCAN+rVV10 relaxation in a fixed cell, 3 runs (2×2×2 k-mesh): from 69 s (74 atoms, 5 steps) to 88 s (74 atoms, 4 steps) on 16 vCPUs (AMD EPYC), summing to 4.0 min.", "r²SCAN+rVV10 single point, 8 runs (74 atoms): from 32 s (2×2×2 k-mesh) to 1.7 min (2×2×2 k-mesh, spin-polarised) on 16 vCPUs (AMD EPYC), summing to 8.6 min.", "r²SCAN+rVV10 single point, 2 runs (3 atoms): 6 s (200 k-points) and 8 s (675 k-points) on 4 vCPUs (AMD EPYC).", "Together these used 3.6 vCPU-hours.", "Its runs, timed or not, include those on the perfect crystal, but not any shared ones behind its element's energy."]}}